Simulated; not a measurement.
{"formula": "PbHfO3", "space_group": "Pbam", "property": "a first look at the mean thermal expansion and, from orthorhombic up, each axis's", "method": {"name": "quasi-harmonic phonons in a learned potential, starting from the crystal as relaxed in r²SCAN", "program": "the learned potential PET-OMAD", "settings": {"potential": "PET-OMAD"}, "in_general": "The potential, not DFT, relaxes the crystal, whose phonons are calculated with it pulled and pushed. Grüneisen's relation gives the expansion, at the volume of 0 K. A potential's phonons can change erratically with strain. Which axis expands most is often wrong. The potential gives the forces and stresses. Our own scripts relax the crystal and take its compliance and force constants by finite differences, phonopy interpolates those, and the scripts sum over the modes."}, "caution": "Some of these results are doubtful; see the notes after them.", "values": {"mean_linear_thermal_expansion_at_300_K_by_a_learned_potential_in_10⁻⁶/K": null, "mean_linear_thermal_expansion_from_300_to_1000_K_by_a_learned_potential_in_10⁻⁶/K": null, "mean_Grüneisen_parameter_at_300_K_by_a_learned_potential": null, "thermal_pressure_coefficient_at_300_K_by_a_learned_potential_in_MPa/K": null, "Reuss_bulk_modulus_at_300_K_by_a_learned_potential_in_GPa": null, "heat_capacity_at_constant_pressure_at_300_K_by_a_learned_potential_in_J/(K·mol_of_atoms)": null, "thermal_expansion_along_a_at_300_K_by_a_learned_potential_in_10⁻⁶/K": null, "thermal_expansion_along_b_at_300_K_by_a_learned_potential_in_10⁻⁶/K": null, "thermal_expansion_along_c_at_300_K_by_a_learned_potential_in_10⁻⁶/K": null}, "structure": {"cell": {"a": 5.87, "b": 11.734, "c": 8.187}, "sites": [["Pb", "4g", 0.2062, 0.1301, 0], ["Pb", "4h", 0.1994, 0.1246, 0.5], ["Hf", "8i", 0.2413, 0.3762, 0.2504], ["O", "4e", 0, 0, 0.2927], ["O", "4f", 0, 0.5, 0.2683], ["O", "4g", 0.2039, 0.9017, 0], ["O", "4h", 0.2273, 0.8465, 0.5], ["O", "8i", 0.0286, 0.2394, 0.2221]], "relaxed_in": "r²SCAN", "starting_structure": "a measured one from the Crystallography Open Database"}, "notes_on_the_results": {"notes": ["Thermal expansion, quasi-harmonic to first order, in the learned potential PET-OMAD, which learned PBEsol: not settled, since on a structure that the potential relaxed and DFT didn't, the crystal's phonons, averaged over its pulls and pushes, have an imaginary mode of 24i cm⁻¹ at q = (0.29, 0.42, 0.06), which has 77% of its kinetic energy on Pb. It may be unstable, or turn so under a slight strain, but a potential can also invent such a mode. Here q is in the reciprocal axes of the conventional cell."]}, "run_times": {"this_calculation": ["The learned potential PET-OMAD, relaxation (40 atoms): 13 s on 4 vCPUs (AMD EPYC).", "The learned potential PET-OMAD, relaxation, and quasi-harmonic phonons in supercells (40-atom unit cell): 6.4 min on 16 vCPUs (AMD EPYC).", "Together these used 1.7 vCPU-hours."]}}